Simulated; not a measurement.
{"formula": "SrNiO3", "space_group": "P6_3/mmc", "property": "pair of antisites", "of": {"defect": "Ni and Sr on each other's sites", "charge": 0}, "method": {"name": "r²SCAN+U (U = 2.4 eV on Ni) supercell, relaxed in a fixed cell", "program": "dft", "known_error": "It wasn't checked against measurement; in our tests larger cells changed it by up to 0.52 eV, and may change it by more where the two atoms aren't neighbours or leave their sites."}, "notes": ["Only the neutral defect was calculated, though in a crystal with a gap a charged one may cost less.", "The remaining notes are on the crystal's structure and ground state.", "In a compound of low-spin Fe, Co or Ni without moments, the gap in r²SCAN+U can be too wide as well as too narrow."], "caution": "The crystal's structure or ground state is in some doubt; see the notes after the results.", "values": {"energy_to_exchange_two_nearby_atoms_eV": null}, "structure": {"cell": {"a": 5.379, "c": 4.735}, "sites": [["Sr", "2c", "1/3", "2/3", 0.25], ["Ni", "2a", 0, 0, 0], ["O", "6h", 0.8459, 0.6918, 0.25]], "relaxed_in": "r²SCAN+U (U = 2.4 eV on Ni)", "starting_structure": "a calculated one from the Materials Cloud three-dimensional crystals database, as copied in the data set Massive Atomic Diversity"}, "ground_state": {"method": "r²SCAN+U", "program": "dft", "energy_above_hull_meV_per_atom": 17, "magnetic_order": "none"}, "notes_on_the_results": {"notes": ["Its energy isn't settled. The crystal itself has a lower form, into which the defect lets it relax. With both atoms back on their own sites, the supercell of 80 atoms relaxes to 13 meV per atom under the crystal, or 1.06 eV in all. There O has moved furthest, by 0.42 Å, and to within 0.1 Å the space group is Pnma. In a supercell of 80 atoms that repeats every 10.8 Å, the calculation gave 9.23 eV for the exchange of Ni–Sr (4.72 Å). The swap is set against the supercell relaxed without it, which lies 1.06 eV under the undistorted crystal. The cell's net moment changed by 2.00 μB. A lone swap's energy in this crystal may be very different, so nothing here counts as a value. A learned potential (PET-OMat) finds the crystal itself ready to distort, as DFT does, so DFT started from the undistorted crystal. Other minima weren't looked for, and one may be lower. Ni–Sr (3.32 Å) doesn't count, since on relaxing one of the two atoms goes back to its own site. But the exchange of Ni–Sr (3.32 Å) then leaves another defect, with an atom of Ni 2.7 Å from the nearest Ni site. That takes only about 5.5 eV, on the relaxation's k-points and with no further check, so the crystal may disorder more easily than its swap suggests.", "The remaining notes are on the crystal's structure and ground state.", "The crystal lies 17 meV per atom above another structure of this formula, one from our own calculations in space group Pnma."]}, "run_times": {"this_property": ["The learned potential PET-OMat, relaxations of a supercell with an antisite pair, 2 runs (80 atoms, 1 defect position): 50 to 63 s each on 16 vCPUs (AMD EPYC).", "r²SCAN+U relaxation in a fixed cell, 4 runs (80 atoms, 9 k-points): from 45 s (6 steps) to 3.5 min (22 steps) on 16 vCPUs (AMD EPYC), summing to 7.7 min.", "r²SCAN+U single point, 4 runs (80 atoms): from 32 s (16 k-points) to 2.1 min (16 k-points, spin-polarised) on 16 vCPUs (AMD EPYC), summing to 5.2 min.", "r²SCAN+U single point, 2 runs (10 atoms): 8 s (72 k-points) and 9 s (128 k-points) on 4 vCPUs (AMD EPYC).", "Together these used 4.0 vCPU-hours.", "Its runs, timed or not, include those on the perfect crystal."]}}